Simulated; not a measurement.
{"formula": "LaAuSb", "space_group": "P3m1", "property": "electric field gradients and quadrupole couplings", "method": {"name": "r²SCAN+rVV10", "program": "dft", "known_error": "These runs use's own PAW data, which differ from the ground state's."}, "notes": ["The gradients are for atoms at rest. Vzz is the tensor's principal value of largest size. A coupling is the size of eQVzz/h, for the isotope's tabulated quadrupole moment Q (Stone, IAEA, INDC(NDS)-0833, 2021).", "Spin–orbit coupling is left out, which can move the gradients at and beside Au and Sb. In our tests it moved some heavy elements' by next to nothing, and Bi's in Bi₂Se₃ by over half."], "caution": "Some of these results are doubtful; see the notes after them.", "values": {"sites": {"La": {"Vzz_1e21_V_per_m2": 4.69, "asymmetry": 0.0, "isotope": "139La", "quadrupole_coupling_size_MHz": 23.4, "highest_NQR_line_MHz": 5.01}, "Au": {"Vzz_1e21_V_per_m2": 9.04, "asymmetry": 0.0, "Vzz_axis": "along c", "isotope": "197Au", "quadrupole_coupling_size_MHz": 120, "highest_NQR_line_MHz": 59.8}, "Sb": {"Vzz_1e21_V_per_m2": -10.9, "asymmetry": 0.0, "isotope": "121Sb", "quadrupole_coupling_size_MHz": 143, "highest_NQR_line_MHz": 42.9}}}, "structure": {"cell": {"a": 4.582, "c": 4.42}, "sites": [["La", "1a", 0, 0, 0], ["Au", "1b", "1/3", "2/3", 0.3954], ["Sb", "1c", "2/3", "1/3", 0.5363]], "relaxed_in": "r²SCAN+rVV10", "starting_structure": "a calculated one from the Alexandria database"}, "ground_state": {"method": "r²SCAN+rVV10", "program": "dft", "energy_above_hull_meV_per_atom": 66, "magnetic_order": "none"}, "notes_on_the_results": {"notes": ["By Löwdin's projections in the DFT code, Au's d orbitals hold 9.59 electrons, and dxy + dx²−y² − (dxz + dyz)/2 − dz² is −0.05, with z along the axis of Vzz. These counts move charge from anions to cations, so they compare only between sites with like neighbours, and to about 0.03 electron. A positive imbalance makes Vzz more positive, but uneven p orbitals, which aren't counted, often outweigh it.", "The gradient at Au is less sure than the known error says. Those of linear gold(I) were 11 to 38% too small, and those of square-planar gold(III) up to 1.9 mm/s off, most of all where the measured one is near zero.", "At La and Sb, a coarser mesh of k-points may change the gradient by up to a quarter, or by 0.04 × 10²¹ V/m² where it is small.", "The remaining notes are on the crystal's structure and ground state.", "Another structure of this formula, a measured one (COD 4123309) in space group P6_3/mmc, lies 62 meV per atom below the crystal."]}, "run_times": {"this_property": ["r²SCAN+rVV10 single point with electric field gradients (3 atoms, 14,700 k-points): 4.8 min on 4 vCPUs (Intel Xeon).", "r²SCAN+rVV10 single point with electric field gradients on a coarser k-mesh as a check (3 atoms, 4,860 k-points): 5.4 min on 4 vCPUs (Intel Xeon).", "r²SCAN+rVV10 single point (3 atoms, 15×15×15 k-mesh): 40 s on 4 vCPUs (Intel Xeon).", "Together these used 44 vCPU-minutes."]}}